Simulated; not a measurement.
{"material": "amorphous SiO₂/largely crystalline HfO₂ with an oxide layer of 50% Ce and 50% Mg", "family": "dipole layers between amorphous silica and largely crystalline hafnia", "design": {"dopant": "Ce", "codopant": "Mg", "share": 50}, "added_cations_1e14_per_cm2": {"Ce": 3.63, "Mg": 3.63}, "method": "Learned potentials made this structure. NEP89 quenched the two films, and PET-MAD relaxed them, and then, with every mass set to 25 u, melted the middle of the stack at 5000 K, held it at 3200 K for 4.5 ps, cooled it to 1400 K in 9 ps and then to 100 K, and relaxed it. r²SCAN at 500 eV (PAW, Γ point, dipole correction) then relaxed it for up to 12 steps, towards 0.12 eV/Å. Atoms tagged 0 stayed where the potentials put them, and those tagged 2 moved as one body. The undoped stacks' and crystalline oxides' values were calculated beforehand in the DFT code, with the same PAW files. A threshold shift is the vacuum step of a blank, which is the same stack with a layer of HfO₂, less this stack's.", "check_against_measurements": "This method missed its check: for six elements, differences between mean shifts were 0.32 V off, where 0.25 was allowed and predicting no change gives 0.44. That supports a large change's direction, and not its size. The other quantities are unchecked. No measured shift was compared for Ce.", "limits": "There is no silicon channel, gate metal or fixed charge, and the layer was put at the interface by hand. The potentials have no explicit long-range electrostatics. PET-MAD's energies favour large dipoles more than r²SCAN's do, so it probably exaggerates differences between layers. The slab's free faces can set its gap. The melt's height is fixed by an assumed volume for each oxide, which the added thickness mostly repeats.", "note": "This is one small glass. Its step scatters from glass to glass by 0.6 to 1.2 V, depending on the layer, so only the mean of many is a prediction. A state's shares are as the DFT code divides it among the atoms, and another division would give other shares.", "zero_of_the_shifts": "The blank only adds HfO₂ to HfO₂, which should shift nothing, yet its vacuum step lies 0.26 ± 0.05 V from that of the stack with no layer, for an unknown cause. So the zero of these shifts is unsure by about that much, and those from the blank were mostly more negative than the measured ones.", "threshold_shift_of_all_cells_V": {"mean": -0.422, "standard_error": 0.064, "cells": 125, "mean_from_the_stack_with_no_layer": -0.147}, "r2SCAN": {"vacuum_step_hafnia_less_silica_eV": -1.187, "slab_gap_eV": 1.337, "highest_filled_state_shares": {"O": 0.93, "Si": 0.03, "Hf": 0.01, "Ce": 0.02, "Mg": 0.01}, "lowest_empty_state_shares": {"O": 0.03, "Si": 0.0, "Hf": 0.0, "Ce": 0.97, "Mg": 0.0}, "threshold_shift_V": -0.44, "largest_force_left_eV_per_angstrom": 0.141, "dopants": {"Ce": {"effective_coordination_number": 4.95, "oxygen_bond_angstrom": 2.24, "share_of_its_oxygens_on_Si": 0.43, "share_of_its_oxygens_on_Hf": 0.52}, "Mg": {"effective_coordination_number": 4.39, "oxygen_bond_angstrom": 2.014, "share_of_its_oxygens_on_Si": 0.62, "share_of_its_oxygens_on_Hf": 0.44}}, "Si_O_Si_bridges": 40, "oxygens_on_one_Si": 16, "O_O_bonds": 0}, "structure_from_the_learned_potentials": {"cell_angstrom": [10.5, 10.5, 29.0], "elements": "O O O Si O Si Si Si O O O O O O Si O Si Si O O O O O O Si O Si O O Si Si Si O Si O O O Si Si O O O O O O O O Si O O O Si O Si O O O O O O Si O Si O Si O Si O Si O Si O O O O O O O Hf O O O O O O Hf Hf Hf O Hf O Hf O O Hf O O O O O O O O O O Hf O O Hf O O O O Hf O Hf Hf O O O O Hf O Hf O O Hf O O O Hf Hf O O Hf Hf Hf Hf O Hf Hf O O Hf Ce Mg O O O Mg O O O O Ce O O O O Ce Ce Mg Mg O", "tags": "10100011111111100111100011000101010111110011101110101110000000100111000011211211212212221111122212121121122211221111222221211221111121222221222111111111111111111111", "positions_angstrom": [[2.709, 8.948, 11.201], [4.009, 0.845, 5.921], [1.407, 2.719, 12.475], [4.506, 9.771, 6.036], [3.148, 3.468, 6.388], [2.521, 4.906, 6.985], [3.425, 5.199, 9.95], [9.253, 2.946, 9.415], [6.108, 9.014, 17.831], [8.206, 2.784, 10.6], [6.885, 2.896, 12.83], [9.82, 10.253, 12.527], [1.177, 7.328, 12.64], [7.791, 8.434, 12.515], [2.164, 2.041, 16.506], [4.399, 2.02, 8.281], [7.486, 9.611, 6.227], [4.738, 1.152, 9.694], [6.423, 9.815, 14.677], [3.349, 0.891, 10.56], [7.431, 0.417, 11.701], [7.993, 0.663, 6.086], [10.472, 0.589, 6.471], [8.596, 8.468, 5.813], [5.572, 0.575, 15.34], [7.431, 6.391, 10.9], [9.773, 7.464, 6.369], [3.448, 8.718, 5.325], [9.188, 4.302, 8.498], [3.159, 10.323, 11.848], [3.411, 1.947, 6.984], [7.791, 6.708, 12.508], [0.634, 7.739, 5.48], [1.163, 3.638, 11.195], [2.069, 1.305, 7.642], [2.174, 0.395, 13.011], [2.718, 6.484, 10.583], [8.566, 9.712, 11.714], [0.341, 5.978, 13.032], [4.192, 0.135, 16.072], [2.666, 6.396, 6.277], [0.243, 10.16, 8.866], [8.831, 9.112, 10.197], [2.694, 3.895, 10.59], [0.507, 5.013, 11.707], [9.349, 5.873, 6.296], [5.584, 10.209, 9.668], [1.79, 7.645, 11.2], [0.564, 7.838, 10.21], [8.902, 1.745, 8.364], [5.654, 2.102, 10.638], [9.834, 4.478, 7.01], [4.985, 5.363, 10.47], [7.063, 2.063, 11.517], [0.254, 2.93, 10.051], [1.863, 9.152, 7.165], [10.144, 7.732, 7.946], [6.03, 9.548, 5.454], [9.42, 3.087, 6.205], [0.948, 4.583, 7.159], [9.185, 1.55, 6.764], [3.348, 5.159, 8.342], [5.903, 6.756, 10.45], [7.209, 9.273, 7.79], [2.166, 7.961, 6.051], [4.562, 10.473, 12.612], [10.13, 8.715, 9.278], [5.28, 1.947, 14.574], [1.078, 0.036, 7.526], [4.611, 9.432, 7.634], [5.838, 8.989, 8.588], [5.655, 7.423, 8.977], [8.461, 7.585, 19.704], [8.871, 2.03, 18.405], [1.793, 4.145, 23.623], [0.988, 2.478, 17.677], [8.573, 5.817, 17.918], [4.232, 0.636, 23.673], [4.833, 0.621, 18.109], [5.841, 5.982, 18.085], [1.828, 2.398, 21.666], [9.258, 6.32, 13.007], [1.792, 0.645, 23.619], [7.044, 7.64, 23.624], [0.737, 0.624, 19.798], [5.669, 4.139, 22.15], [0.421, 4.142, 22.147], [8.337, 5.888, 23.247], [3.424, 0.817, 19.802], [7.232, 2.51, 19.578], [4.89, 4.419, 16.045], [2.018, 5.813, 19.499], [3.269, 5.71, 17.832], [4.234, 4.138, 23.674], [5.669, 0.637, 22.151], [9.482, 0.641, 23.675], [8.898, 7.976, 16.452], [1.83, 9.39, 21.665], [5.947, 4.212, 20.016], [9.485, 4.14, 23.673], [4.272, 4.26, 13.342], [0.671, 7.684, 20.017], [9.8, 2.393, 21.857], [1.469, 0.583, 16.228], [6.261, 0.55, 19.847], [8.336, 9.388, 23.249], [9.806, 9.393, 21.86], [4.552, 2.388, 21.86], [7.173, 9.164, 19.588], [8.417, 4.166, 19.789], [7.079, 5.891, 21.664], [9.804, 5.89, 21.854], [3.161, 7.524, 19.659], [4.737, 4.262, 18.031], [5.896, 7.632, 20.052], [10.231, 0.559, 17.716], [8.334, 2.39, 23.25], [4.554, 9.387, 21.857], [7.08, 9.384, 21.666], [7.044, 4.142, 23.62], [1.794, 7.639, 23.617], [7.765, 9.558, 16.323], [1.83, 5.887, 21.661], [9.824, 7.6, 18.17], [9.319, 0.235, 15.966], [4.554, 5.888, 21.857], [0.418, 0.644, 22.15], [6.512, 0.77, 16.679], [3.456, 7.714, 16.363], [3.516, 9.501, 18.208], [2.02, 9.335, 19.58], [2.18, 2.34, 19.579], [9.486, 7.638, 23.67], [8.69, 9.798, 18.352], [0.421, 7.639, 22.145], [5.672, 7.637, 22.15], [3.085, 5.887, 23.246], [3.084, 2.39, 23.248], [4.234, 7.637, 23.674], [7.244, 5.885, 19.54], [3.085, 9.386, 23.248], [7.078, 2.388, 21.667], [7.041, 0.639, 23.62], [4.436, 7.552, 18.063], [0.145, 1.286, 13.945], [2.639, 9.454, 16.365], [0.638, 6.0, 17.991], [6.681, 5.993, 13.429], [0.795, 9.188, 17.883], [6.079, 3.894, 14.315], [3.384, 2.174, 17.6], [5.778, 2.512, 18.246], [5.305, 7.668, 11.63], [2.365, 2.826, 15.148], [9.82, 4.149, 18.106], [0.942, 5.464, 14.42], [3.24, 4.033, 19.602], [0.693, 4.099, 19.958], [3.62, 6.803, 13.936], [2.993, 5.638, 15.313], [3.629, 2.363, 13.107], [5.93, 9.184, 12.8], [4.841, 6.051, 12.721], [9.815, 2.709, 14.769]]}, "structure_after_r2SCAN": {"cell_angstrom": [10.5, 10.5, 29.0], "elements": "O O O Si O Si Si Si O O O O O O Si O Si Si O O O O O O Si O Si O O Si Si Si O Si O O O Si Si O O O O O O O O Si O O O Si O Si O O O O O O Si O Si O Si O Si O Si O Si O O O O O O O Hf O O O O O O Hf Hf Hf O Hf O Hf O O Hf O O O O O O O O O O Hf O O Hf O O O O Hf O Hf Hf O O O O Hf O Hf O O Hf O O O Hf Hf O O Hf Hf Hf Hf O Hf Hf O O Hf Ce Mg O O O Mg O O O O Ce O O O O Ce Ce Mg Mg O", "tags": "10100011111111100111100011000101010111110011101110101110000000100111000011211211212212221111122212121121122211221111222221211221111121222221222111111111111111111111", "positions_angstrom": [[2.769, 8.855, 11.256], [4.009, 0.845, 5.921], [1.34, 2.717, 12.468], [4.506, 9.771, 6.036], [3.148, 3.468, 6.388], [2.521, 4.906, 6.985], [3.459, 5.133, 9.949], [9.26, 2.938, 9.397], [6.31, 8.745, 17.5], [8.196, 2.724, 10.556], [7.192, 2.699, 12.887], [9.81, 10.319, 12.556], [1.017, 7.32, 12.57], [7.891, 8.33, 12.467], [2.342, 1.795, 16.295], [4.399, 2.02, 8.281], [7.486, 9.611, 6.227], [4.735, 1.145, 9.696], [6.564, 9.696, 14.36], [3.328, 0.845, 10.514], [7.435, 0.27, 11.608], [7.993, 0.663, 6.086], [10.472, 0.589, 6.471], [8.596, 8.468, 5.813], [5.714, 0.416, 15.076], [7.471, 6.312, 10.826], [9.773, 7.464, 6.369], [3.448, 8.718, 5.325], [9.188, 4.302, 8.498], [3.14, 10.279, 11.81], [3.411, 1.947, 6.984], [7.796, 6.615, 12.443], [0.634, 7.739, 5.48], [1.171, 3.591, 11.142], [2.069, 1.305, 7.642], [2.144, 0.386, 12.932], [2.809, 6.379, 10.713], [8.651, 9.631, 11.719], [0.31, 5.891, 12.946], [4.363, -0.107, 15.807], [2.666, 6.396, 6.277], [0.243, 10.16, 8.866], [8.966, 9.009, 10.239], [2.716, 3.809, 10.55], [0.529, 4.999, 11.572], [9.349, 5.873, 6.296], [5.582, 10.203, 9.67], [1.838, 7.563, 11.216], [0.777, 7.788, 10.058], [8.902, 1.745, 8.364], [5.651, 2.043, 10.723], [9.834, 4.478, 7.01], [5.039, 5.291, 10.391], [7.13, 1.949, 11.51], [0.265, 2.877, 10.005], [1.863, 9.152, 7.165], [10.144, 7.732, 7.946], [6.03, 9.548, 5.454], [9.42, 3.087, 6.205], [0.948, 4.583, 7.159], [9.185, 1.55, 6.764], [3.348, 5.159, 8.342], [5.946, 6.684, 10.393], [7.209, 9.273, 7.79], [2.166, 7.961, 6.051], [4.552, 10.446, 12.55], [10.23, 8.678, 9.272], [5.336, 1.815, 14.386], [1.078, 0.036, 7.526], [4.611, 9.432, 7.634], [5.838, 8.989, 8.588], [5.655, 7.423, 8.977], [8.661, 7.276, 19.323], [9.068, 1.683, 18.116], [1.989, 3.838, 23.286], [1.23, 2.169, 17.507], [8.772, 5.521, 17.51], [4.428, 0.329, 23.336], [5.017, 0.343, 17.844], [6.049, 5.688, 17.772], [2.025, 2.091, 21.329], [9.215, 6.115, 12.96], [1.988, 0.338, 23.282], [7.241, 7.332, 23.287], [0.92, 0.288, 19.484], [5.866, 3.832, 21.813], [0.618, 3.834, 21.81], [8.534, 5.581, 22.91], [3.641, 0.552, 19.495], [7.445, 2.216, 19.251], [4.981, 4.224, 15.784], [2.146, 5.514, 19.169], [3.455, 5.445, 17.57], [4.431, 3.831, 23.337], [5.866, 0.33, 21.814], [9.679, 0.334, 23.338], [9.02, 7.714, 16.08], [2.026, 9.082, 21.328], [6.155, 3.929, 19.703], [9.682, 3.833, 23.336], [4.391, 4.152, 13.117], [0.845, 7.352, 19.658], [9.997, 2.086, 21.52], [1.652, 0.358, 15.934], [6.465, 0.247, 19.52], [8.532, 9.08, 22.912], [10.002, 9.086, 21.523], [4.749, 2.08, 21.523], [7.382, 8.864, 19.247], [8.62, 3.863, 19.338], [7.276, 5.583, 21.327], [10.0, 5.583, 21.517], [3.338, 7.229, 19.366], [4.922, 3.98, 17.763], [6.089, 7.351, 19.711], [10.41, 0.275, 17.432], [8.531, 2.083, 22.913], [4.751, 9.08, 21.52], [7.277, 9.077, 21.33], [7.241, 3.835, 23.283], [1.99, 7.331, 23.28], [7.914, 9.312, 15.981], [2.027, 5.579, 21.324], [9.996, 7.274, 17.757], [9.502, -0.039, 15.629], [4.751, 5.58, 21.52], [0.615, 0.336, 21.813], [6.696, 0.547, 16.39], [3.711, 7.452, 16.081], [3.713, 9.21, 17.926], [2.186, 9.006, 19.244], [2.387, 2.078, 19.301], [9.682, 7.331, 23.333], [8.891, 9.496, 18.005], [0.618, 7.332, 21.808], [5.869, 7.33, 21.813], [3.282, 5.58, 22.909], [3.281, 2.082, 22.912], [4.431, 7.33, 23.337], [7.48, 5.569, 19.185], [3.282, 9.079, 22.911], [7.274, 2.081, 21.33], [7.238, 0.331, 23.283], [4.655, 7.269, 17.81], [0.168, 1.307, 13.987], [2.826, 9.181, 16.071], [0.847, 5.697, 17.563], [6.662, 5.908, 13.343], [1.0, 8.872, 17.51], [6.156, 3.828, 14.141], [3.609, 1.928, 17.308], [5.982, 2.246, 17.942], [5.378, 7.617, 11.57], [2.448, 2.688, 14.987], [9.994, 3.798, 17.549], [0.91, 5.3, 14.294], [3.444, 3.757, 19.322], [0.878, 3.822, 19.616], [3.366, 6.606, 13.681], [2.994, 5.46, 15.189], [3.657, 2.288, 13.006], [6.024, 9.252, 12.49], [4.819, 6.041, 12.654], [10.109, 2.593, 15.435]]}, "run_times": ["melt and quench of 2 cells with the learned potential PET-MAD, 64 runs (164 atoms): 2,116 to 5,305 s each on 4 vCPUs (AMD EPYC, Intel Xeon).", "r²SCAN relaxation, 128 runs (164 atoms): 418 to 20,547 s each on 16 vCPUs (AMD EPYC, Intel Xeon).", "HSE06 single point, 4 runs (164 atoms): 503 to 865 s each on 16 vCPUs (AMD EPYC, Intel Xeon)."]}